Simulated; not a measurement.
{"formula": "BaGeSe2", "space_group": "Pmc2_1", "property": "Raman spectrum", "method": {"name": "harmonic modes at Γ, from force constants by displacements in r²SCAN+rVV10, and Born charges and Raman tensors by perturbation theory in r²SCAN, with Placzek's formula for a powder's areas at 532 nm and 300 K, off resonance", "program": "The DFT code, with our own scripts for the modes, their symmetries and their areas", "known_error": "In our tests on 40 insulators, half of 110 measured Raman lines were met within 1.4%, and nine in ten within 7%; the line of largest area was the one that is measured strongest in 8 of 10 crystals (whose spectra we took from memory), and no efficiency was set against a measured one."}, "notes": ["Strongest means of largest area. Widths aren't calculated, and a narrow line may stand taller.", "Only a few kinds of bond are examined in naming a mode's motion, so it may also stretch others.", "Polar modes are given at their transverse frequencies, with only the Raman area that is scattered within about 15 cm⁻¹ of those. Their longitudinal and oblique waves scatter at other frequencies, and are left out of the lines, the total and the shares.", "Stability away from Γ wasn't calculated."], "caution": "Some of these results are doubtful; see the notes after them.", "values": {"lines_allowed_by_symmetry": 21, "strongest_line_cm-1": 97, "strongest_line_percent_of_area": 65, "strongest_line_efficiency_1e-9_per_cm_per_sr": 18000, "total_efficiency_1e-9_per_cm_per_sr": 29000, "lines": [{"frequency_cm-1": 46, "symmetry": "A2", "area_percent_of_strongest": null, "kinetic_energy_and_motion": "Ba 51%, Se 45%"}, {"frequency_cm-1": 49, "symmetry": "A1", "area_percent_of_strongest": null, "kinetic_energy_and_motion": "Ba 64%, Se 35%"}, {"frequency_cm-1": 55, "symmetry": "A1", "area_percent_of_strongest": "<1", "kinetic_energy_and_motion": "Se 52%, Ge 47%"}, {"frequency_cm-1": 59, "symmetry": "A2", "area_percent_of_strongest": "<1", "kinetic_energy_and_motion": "Se 49%, Ge 34%, Ba 17%"}, {"frequency_cm-1": 70, "symmetry": "B1", "area_percent_of_strongest": "<1", "kinetic_energy_and_motion": "Se 58%, Ba 29%"}, {"frequency_cm-1": 72, "symmetry": "B2", "area_percent_of_strongest": "<1", "kinetic_energy_and_motion": "Se 48%, Ge 33%, Ba 19%"}, {"frequency_cm-1": 87, "symmetry": "B2", "area_percent_of_strongest": "<1", "kinetic_energy_and_motion": "Se 55%, Ge 36%"}, {"frequency_cm-1": 97, "symmetry": "A2", "area_percent_of_strongest": 100, "kinetic_energy_and_motion": "Ge 60%, Se 40%; stretches Ge–Se"}, {"frequency_cm-1": 101, "symmetry": "A1", "area_percent_of_strongest": 4, "kinetic_energy_and_motion": "Ba 51%, Se 33%, Ge 16%"}, {"frequency_cm-1": 101, "symmetry": "B1", "area_percent_of_strongest": 2, "kinetic_energy_and_motion": "Ge 67%, Se 31%; stretches Ge–Se"}, {"frequency_cm-1": 104, "symmetry": "B2", "area_percent_of_strongest": "<1", "kinetic_energy_and_motion": "Ba 95%"}, {"frequency_cm-1": 129, "symmetry": "A1", "area_percent_of_strongest": 2, "kinetic_energy_and_motion": "Se 74%, Ba 23%"}, {"frequency_cm-1": 130, "symmetry": "B2", "area_percent_of_strongest": "<1", "kinetic_energy_and_motion": "Se 77%, Ba 17%"}, {"frequency_cm-1": 142, "symmetry": "B1", "area_percent_of_strongest": 2, "kinetic_energy_and_motion": "Se 68%, Ba 32%"}, {"frequency_cm-1": 143, "symmetry": "A2", "area_percent_of_strongest": "<1", "kinetic_energy_and_motion": "Se 65%, Ba 32%"}, {"frequency_cm-1": 150, "symmetry": "B2", "area_percent_of_strongest": 3, "kinetic_energy_and_motion": "Se 78%, Ba 20%"}, {"frequency_cm-1": 154, "symmetry": "A1", "area_percent_of_strongest": 7, "kinetic_energy_and_motion": "Se 71%, Ba 22%"}, {"frequency_cm-1": 171, "symmetry": "A1", "area_percent_of_strongest": 20, "kinetic_energy_and_motion": "Se 51%, Ge 48%; stretches Ge–Se"}, {"frequency_cm-1": 173, "symmetry": "B2", "area_percent_of_strongest": 7, "kinetic_energy_and_motion": "Se 50%, Ge 49%; stretches Ge–Se"}, {"frequency_cm-1": 254, "symmetry": "A1", "area_percent_of_strongest": 4, "kinetic_energy_and_motion": "Ge 58%, Se 42%; stretches Ge–Se"}, {"frequency_cm-1": 269, "symmetry": "B2", "area_percent_of_strongest": "<1", "kinetic_energy_and_motion": "Ge 53%, Se 46%; stretches Ge–Se"}], "optical_modes_by_where_symmetry_allows_them": {"Raman": "4A2", "Raman and infrared": "7A1 + 3B1 + 7B2"}, "mean_electronic_permittivity": 8.36}, "structure": {"cell": {"a": 4.284, "b": 4.554, "c": 11.793}, "sites": [["Ba", "2a", 0, 0.2101, 0], ["Ge", "2b", 0.5, 0.3822, 0.2296], ["Se", "2a", 0, 0.277, 0.716], ["Se", "2b", 0.5, 0.2936, 0.43]], "relaxed_in": "r²SCAN+rVV10", "starting_structure": "a calculated one from the Open Quantum Materials Database"}, "ground_state": {"method": "r²SCAN+rVV10", "program": "dft", "energy_above_hull_meV_per_atom": 82, "magnetic_order": "none"}, "notes_on_the_results": {"notes": ["Its lines under 50 cm⁻¹ aren't counted among the strongest, in the shares or in the efficiencies. They lie close to the laser's own line, and their areas go nearly as the inverse square of an unsure frequency. As calculated, and in percent of the strongest line above 50 cm⁻¹, those areas are 12 at 46 and 2 at 49 cm⁻¹.", "In the vibration at 97 cm⁻¹, with the largest move of an atom taken as 0.1 Å, the first-order changes of length include −0.14 to +0.14 Å for Ge–Se (2.40 to 2.65 Å long, and changing most at 2.65).", "For the three strongest lines above 50 cm⁻¹, the sites with at least 15% of the kinetic energy are: Ge (60%) and Se1 (38%) in the A2 line at 97 cm⁻¹; Se1 (51%) and Ge (48%) in the A1 line at 171 cm⁻¹; Ge (49%) and Se1 (48%) in the B2 line at 173 cm⁻¹. An element's sites are numbered in the structure's order.", "With a least direct gap of only 1.09 eV in r²SCAN+rVV10, the Raman strengths are rough, and in our test a gap of 1.2 eV gave ZnO the wrong strongest line. They grow fast as a gap narrows, so any error in the gap shows in them, and a laser of 2.33 eV that is near the real gap, or above it, gives other strengths, by resonance.", "The remaining notes are on the crystal's structure and ground state.", "At its size, the gap in r²SCAN+rVV10 is typically 20 to 40% too narrow, by our tests, and can be under half the real one."]}, "run_times": {"this_property": ["r²SCAN+rVV10 finite-difference Γ-point phonons with their ground state (8 atoms, 100 k-points): 89 s on 16 vCPUs (Intel Xeon).", "r²SCAN DFPT permittivity and Born charges with their ground state (8 atoms, 100 k-points, 400-point k-mesh for the density and further k-points of its own for the field's response): 80 s on 16 vCPUs (AMD EPYC).", "r²SCAN DFPT Raman tensors and χ⁽²⁾ with their ground state (8 atoms, 60 k-points, 780-point k-mesh for the density and further k-points of its own for the field's response): 14 min on 16 vCPUs (Intel Xeon).", "Together these used 4.5 vCPU-hours."]}}